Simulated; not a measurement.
{"formula": "Sb2Te3", "space_group": "R-3m", "property": "the elastic constants, and the bulk, shear and Young's moduli", "method": {"name": "small strains, starting from the crystal as relaxed in revPBE", "program": "our DFT code", "run_in": "revPBE", "as_run": ["Our DFT code strained the relaxed crystal, in revPBE."], "by_quantity": ["elastic constant C₁₁, elastic constant C₁₂, elastic constant C₁₃, elastic constant C₃₃, elastic constant C₄₄, elastic constant C₆₆: revPBE; from a calculation that gave no moduli"], "in_general": "The cell is strained slightly along each independent direction, its atoms are relaxed, and the elastic constants are read from the stresses, in the ground state's own method and magnetic order. The moduli are Hill's means for a dense polycrystal at 0 K. They say how a perfect crystal gives at first, and nothing of when it yields or breaks. Our DFT code, VASP or ABINIT gives the forces and stresses, and our own scripts fit the constants to them. Outside our DFT code they also relax the atoms, and they correct VASP's stress for its cutoff."}, "notes": ["Our DFT code strained the relaxed crystal, in revPBE."], "caution": "Some of these results are doubtful; see the notes after them.", "structure": {"cell": {"a": 4.355, "c": 42.019}, "sites": [["Sb", "6c", 0, 0, 0.3812], ["Te", "3a", 0, 0, 0], ["Te", "6c", 0, 0, 0.245]], "relaxed_in": "revPBE", "starting_structure": "a measured one from the Crystallography Open Database"}, "values": {"bulk_modulus_in_GPa": null, "shear_modulus_in_GPa": null, "Young's_modulus_in_GPa": null}, "notes_on_the_results": {"notes": ["Elastic constants in GPa (atoms relaxed under strains of about 1%, x along a and y in the plane of a and b): C₁₁ = 40.9, C₁₂ = 9.1, C₁₃ = 0.0, C₃₃ = 0.2, C₄₄ = 0.0, C₁₄ = −0.1.", "Hill's mean would give a bulk modulus of 5.7 GPa and a shear modulus of 4.1 GPa. Those may be far off, and don't count as results, since the strain ε₃ costs too little to tell whether the crystal is mechanically stable."], "on_the_method": {"caveats": ["Its layers, chains or molecules are all but unbound in this functional, so its volume probably depends on where the relaxation stopped."]}}, "run_times": {"this_calculation": ["Our DFT code, revPBE relaxation in a fixed cell for the elastic constants, 4 runs (5 atoms, 256 k-points): from 10 s (3 steps) to 15 s (4 steps) on 16 vCPUs (Intel Xeon), summing to 53 s.", "Our DFT code, revPBE relaxation in a fixed cell for the elastic constants (5 atoms, 256 k-points, 1 step): 5 s on 4 vCPUs (Intel Xeon).", "Our DFT code, revPBE single point for the elastic constants (5 atoms, 256 k-points): 13 s on 4 vCPUs (Intel Xeon).", "Together these used 15 vCPU-minutes."]}}